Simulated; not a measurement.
{"formula": "GaMo4S8", "space_group": "F-43m", "property": "a magnetic insulator's quasiparticle gap, and each spin's band edges", "method": {"name": "spin-polarised G₀W₀, starting from the crystal as relaxed in r²SCAN", "program": "VASP 6.6.1", "settings": {"start": "HSE06"}, "as_run": ["G₀W₀ from HSE06, by VASP, on its structure and magnetic order from r²SCAN, with the screening's full dependence on frequency and without spin–orbit coupling or phonons.", "The shifts are those of like states in self-consistent r²SCAN+U, at the edges' k-points and others near them in energy. That run has a U of 4 eV, starts from the collinear filling of the d orbitals, and tries no other."], "by_quantity": ["band gap, least direct gap: G₀W₀ from HSE06", "band gap: G₀W₀ from HSE06 with spin–orbit coupling"], "spin_orbit_shift_from": {"band gap": "r²SCAN+U"}, "in_general": "One step of many-body perturbation theory corrects each spin's band edges, in the ground state's magnetic order. Multiplets and phonons are left out, as is spin–orbit coupling unless named. Against 15 magnets' measured, mostly optical gaps, G₀W₀ from r²SCAN missed by 0.35 eV on average. From HSE06 it was near for Mn²⁺, and otherwise 0.8–1.8 eV too wide. In one more, nearly gapless in r²SCAN, both were far too narrow. VASP calculates every self-energy. Our own scripts extrapolate its results in mesh and basis, carry the basis's effect from state to state by a fit, interpolate between k-points, and add spin–orbit shifts from r²SCAN+U, or else PBEsol+U.", "caveats": ["In tests on several magnets, a second GW code with other pseudopotentials gave gaps up to 0.6 eV wider or narrower, which the stated numerical error doesn't cover."]}, "values": {"band_gap_by_G₀W₀_from_HSE06_in_eV": 0.87, "least_direct_gap_within_one_spin_by_G₀W₀_from_HSE06_in_eV": 0.9, "splitting_of_the_conduction_edge_between_the_spins_by_G₀W₀_from_HSE06_in_eV": 1.13, "splitting_of_the_valence_edge_between_the_spins_by_G₀W₀_from_HSE06_in_eV": 0.1, "edges_in_opposite_spins_by_G₀W₀_from_HSE06": false, "band_gap_of_the_HSE06_run_from_which_G₀W₀_starts_in_eV": 0.85, "margin_from_the_conduction_edge_up_to_the_lowest_empty_d_level_by_G₀W₀_from_HSE06_in_eV": 0, "band_gap_by_G₀W₀_from_HSE06_with_spin–orbit_coupling_in_eV": 0.86, "splitting_of_the_conduction_edge_between_the_spins_by_G₀W₀_from_HSE06_with_spin–orbit_coupling_in_eV": 1.13, "margin_from_the_conduction_edge_up_to_the_lowest_empty_d_level_by_G₀W₀_from_HSE06_with_spin–orbit_coupling_in_eV": 0}, "structure": {"cell": {"a": 9.79}, "sites": [["Ga", "4a", 0, 0, 0], ["Mo", "16e", 0.3984, 0.3984, 0.3984], ["S", "16e", 0.135, 0.135, 0.135], ["S", "16e", 0.6331, 0.6331, 0.6331]], "relaxed_in": "r²SCAN", "starting_structure": "a measured one from the Crystallography Open Database"}, "notes_on_the_results": {"notes": ["G₀W₀ from HSE06, by VASP, on its structure and magnetic order from r²SCAN, with the screening's full dependence on frequency and without spin–orbit coupling or phonons.", "Band gap by G₀W₀: 0.87 eV, indirect, from X to W. Both edges belong to the minority spin. The least direct gap within one spin is 0.90 eV, at W. Other k-points, in another valley or along a flat band, lie so near an edge in energy that whether the gap is direct is too close to tell.", "The valence top of the minority spin lies 0.10 eV above the other spin's, and the conduction bottom of the minority spin lies 1.13 eV below the other spin's. In r²SCAN the two bottoms lie 1.08 eV apart, and in HSE06 they lie 1.10 eV apart.", "By their charge within the atoms' spheres, the states at the top are 58% Mo d and 13% S p, and those at the bottom 58% Mo d. Those at the other spin's bottom are 57% Mo d. In these runs HSE06's own gap is 0.85 eV. The electrons' permittivity ε∞, in the RPA on HSE06's orbitals, is 8.1 on the finest mesh. The quasiparticles' weights Z are 0.76 at the top and 0.76 at the bottom.", "Convergence: meshes of 8 and 16 k-points, with the screening and the empty bands cut off at 100 eV, put the two edge states 0.83 eV apart. Extrapolating the mesh changes that by 0.00 eV, and extrapolating the basis by +0.03 eV. These steps are numerical, and only their sum is G₀W₀'s gap. The basis's effect was found by G₀W₀ from r²SCAN on a coarse mesh, with cutoffs of up to 350 eV, and carried to these states by a fit on their orbitals. The gap's numerical error is about ±0.12 eV, mostly from the basis. The error of the conduction bottoms' distance is about ±0.12 eV.", "With spin–orbit coupling and the spins along c, the gap is 0.86 eV and the two spins' conduction bottoms lie 1.13 eV apart. The shifts are those of like states in self-consistent r²SCAN+U, at the edges' k-points and others near them in energy. That run has a U of 4 eV, starts from the collinear filling of the d orbitals, and tries no other."], "on_the_method": {"caveats": ["The gap's numerical error is about ±0.12 eV, mostly from the basis.", "The error of the conduction bottoms' distance is about ±0.12 eV."], "uncertainty_of_the_calculation": {"band gap": "0.12 eV"}}}, "run_times": {"this_calculation": ["VASP, G₀W₀@HSE06 quasiparticle energies with ground states in r²SCAN and HSE06, 2 runs (13 atoms, 608 bands, 100 eV screening cutoff, spin-polarised): 36 min (2×2×2 k-mesh) and 2.2 h (16 k-points) on 32 vCPUs.", "VASP, G₀W₀@r²SCAN quasiparticle energies with their ground state (13 atoms, 1 k-point, 592 bands, 100 eV screening cutoff, spin-polarised): 2.7 min on 16 vCPUs (AMD EPYC).", "VASP, G₀W₀@r²SCAN quasiparticle energies with their ground state, 2 runs (13 atoms, 1 k-point, spin-polarised): 12 min (2,304 bands, 260 eV screening cutoff) and 34 min (3,552 bands, 350 eV screening cutoff) on 32 vCPUs (AMD EPYC).", "VASP, r²SCAN band energies with and without spin–orbit coupling, including their ground state (13 atoms, 1 k-point, spin-polarised): 7.0 min on 16 vCPUs (AMD EPYC).", "Together these used 116 vCPU-hours."]}}